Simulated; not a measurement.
{"material": "amorphous SiO₂/largely crystalline HfO₂ with an oxide layer of 75% P and 25% In", "family": "dipole layers between amorphous silica and largely crystalline hafnia", "design": {"dopant": "P", "codopant": "In", "share": 25}, "added_cations_1e14_per_cm2": {"In": 1.81, "P": 5.44}, "method": "Learned potentials made this structure. NEP89 quenched the two films, and PET-MAD relaxed them, and then, with every mass set to 25 u, melted the middle of the stack at 5000 K, held it at 3200 K for 4.5 ps, cooled it to 1400 K in 9 ps and then to 100 K, and relaxed it. r²SCAN at 500 eV (PAW, Γ point, dipole correction) then relaxed it for up to 12 steps, towards 0.12 eV/Å. Atoms tagged 0 stayed where the potentials put them, and those tagged 2 moved as one body. The undoped stacks' and crystalline oxides' values were calculated beforehand in the DFT code, with the same PAW files. A threshold shift is the vacuum step of a blank, which is the same stack with a layer of HfO₂, less this stack's. In trials with P alone, no chain of bonds joined the silica to the hafnia in 3 of 16 cells. The shift of such a cell is that of two separate faces with the oxide between them, and not of a bonded gate stack.", "check_against_measurements": "This method missed its check: for six elements, differences between mean shifts were 0.32 V off, where 0.25 was allowed and predicting no change gives 0.44. That supports a large change's direction, and not its size. The other quantities are unchecked. No measured shift was compared for In. No measured shift was compared for P.", "limits": "There is no silicon channel, gate metal or fixed charge, and the layer was put at the interface by hand. The potentials have no explicit long-range electrostatics. PET-MAD's energies favour large dipoles more than r²SCAN's do, so it probably exaggerates differences between layers. The slab's free faces can set its gap. The melt's height is fixed by an assumed volume for each oxide, which the added thickness mostly repeats.", "note": "This is one small glass. Its step scatters from glass to glass by 0.6 to 1.2 V, depending on the layer, so only the mean of many is a prediction. A state's shares are as the DFT code divides it among the atoms, and another division would give other shares.", "zero_of_the_shifts": "The blank only adds HfO₂ to HfO₂, which should shift nothing, yet its vacuum step lies 0.26 ± 0.05 V from that of the stack with no layer, for an unknown cause. So the zero of these shifts is unsure by about that much, and those from the blank were mostly more negative than the measured ones.", "threshold_shift_of_all_cells_V": {"mean": -0.354, "standard_error": 0.098, "cells": 124, "mean_from_the_stack_with_no_layer": -0.081}, "r2SCAN": {"vacuum_step_hafnia_less_silica_eV": 0.102, "slab_gap_eV": 2.597, "highest_filled_state_shares": {"O": 0.96, "Si": 0.0, "Hf": 0.04, "P": 0.0, "In": 0.0}, "lowest_empty_state_shares": {"O": 0.57, "Si": 0.06, "Hf": 0.01, "P": 0.02, "In": 0.35}, "threshold_shift_V": -1.71, "largest_force_left_eV_per_angstrom": 0.102, "dopants": {"In": {"effective_coordination_number": 3.95, "oxygen_bond_angstrom": 2.072, "share_of_its_oxygens_on_Si": 0.75, "share_of_its_oxygens_on_Hf": 0.0}, "P": {"effective_coordination_number": 3.85, "oxygen_bond_angstrom": 1.535, "share_of_its_oxygens_on_Si": 0.05, "share_of_its_oxygens_on_Hf": 0.65}}, "Si_O_Si_bridges": 45, "oxygens_on_one_Si": 6, "O_O_bonds": 0}, "structure_from_the_learned_potentials": {"cell_angstrom": [10.5, 10.5, 30.0], "elements": "O O O Si O Si O Si O O O Si Si O Si O Si O O Si O O O Si Si O O O Si Si O Si O Si O Si O Si O Si O O Si O Si O O O O Si O O O O O O O O O O Si O Si O Si O O O O O Si O Hf Hf O Hf O O O O O O Hf O Hf Hf O Hf O Hf O O O O O Hf Hf Hf O O Hf O Hf O O O O Hf Hf O O O Hf O O O Hf O O Hf O O O Hf O O O O O O Hf O Hf O O O Hf O O Hf O O Hf O O O O P O O O P O O O P P O O O O P In O In O P O O O", "tags": "11101001101000111110100100000011100101010110010010110101001111001000111022211212212212111122111211121212112121212212112221222121211121221212122111111111111111111111111111", "positions_angstrom": [[2.391, 5.832, 9.886], [4.07, 1.997, 11.802], [4.433, 0.345, 9.783], [3.048, 6.274, 8.47], [5.876, 6.071, 9.936], [3.704, 4.766, 6.004], [3.866, 1.414, 7.515], [4.397, 0.457, 11.396], [0.932, 8.992, 12.41], [5.513, 8.206, 5.39], [6.908, 5.061, 12.084], [8.765, 9.824, 6.322], [5.03, 0.634, 8.332], [2.208, 0.648, 5.566], [2.261, 8.901, 11.537], [5.788, 10.29, 11.913], [5.665, 7.36, 9.006], [8.166, 9.624, 11.456], [8.417, 1.462, 9.884], [8.962, 6.721, 6.514], [3.021, 7.464, 11.721], [8.94, 5.704, 7.793], [10.147, 10.12, 5.478], [2.452, 5.938, 11.515], [7.987, 1.631, 8.309], [7.657, 6.452, 5.543], [0.04, 3.918, 8.951], [5.44, 9.821, 7.44], [5.764, 9.775, 5.833], [8.961, 4.293, 8.59], [3.276, 10.04, 12.079], [6.638, 8.998, 11.438], [1.049, 1.384, 9.191], [3.611, 1.467, 5.914], [2.461, 5.691, 5.402], [7.717, 6.426, 12.413], [8.666, 0.412, 7.512], [0.184, 2.15, 12.587], [1.766, 6.825, 7.648], [0.979, 10.249, 9.124], [6.324, 6.992, 7.587], [7.933, 4.343, 9.834], [3.868, 3.395, 10.967], [6.371, 1.542, 8.382], [6.106, 6.777, 5.982], [9.72, 0.96, 12.095], [8.414, 3.063, 7.66], [5.112, 5.533, 5.578], [2.011, 9.339, 9.977], [1.471, 6.856, 6.039], [6.248, 8.589, 9.909], [10.053, 9.915, 9.835], [4.819, 0.511, 5.238], [3.451, 4.672, 11.908], [8.879, 8.308, 6.919], [5.372, 3.619, 10.375], [3.632, 4.993, 7.625], [3.628, 3.132, 5.592], [1.093, 5.843, 12.372], [0.662, 2.971, 11.302], [9.085, 0.295, 10.764], [6.665, 7.729, 12.469], [1.202, 9.896, 5.984], [1.726, 8.403, 5.505], [6.527, 4.734, 10.526], [1.096, 9.805, 7.589], [4.09, 7.516, 8.668], [7.354, 10.024, 5.506], [10.098, 3.118, 13.697], [2.717, 3.213, 9.815], [1.108, 2.915, 9.738], [10.402, 6.494, 5.772], [4.069, 9.406, 24.328], [9.326, 9.401, 24.34], [5.216, 0.653, 24.762], [5.612, 6.134, 19.46], [3.318, 9.412, 19.689], [0.29, 2.401, 22.944], [10.108, 7.197, 16.957], [5.542, 5.905, 22.943], [5.212, 4.156, 24.757], [5.358, 1.581, 16.439], [4.065, 5.902, 24.328], [8.072, 2.401, 22.757], [7.582, 2.082, 16.892], [1.407, 0.653, 23.226], [0.916, 1.409, 18.592], [8.914, 7.783, 18.612], [3.617, 6.28, 19.879], [8.616, 5.687, 20.734], [0.293, 9.403, 22.945], [8.067, 5.905, 22.756], [9.398, 2.795, 16.954], [1.473, 4.188, 21.154], [1.704, 7.53, 21.075], [1.402, 7.652, 23.222], [0.819, 2.817, 17.222], [1.482, 10.12, 19.382], [7.634, 6.156, 19.001], [2.776, 0.658, 24.701], [3.675, 8.098, 21.006], [10.469, 7.647, 24.755], [1.611, 5.751, 19.86], [5.212, 7.653, 24.759], [3.436, 1.561, 14.797], [6.931, 0.633, 21.15], [8.03, 0.653, 24.719], [5.71, 7.837, 16.229], [4.067, 2.402, 24.33], [10.204, 6.256, 19.564], [2.815, 5.899, 22.739], [9.341, 3.754, 20.59], [1.403, 4.151, 23.223], [2.821, 9.414, 22.74], [5.433, 7.513, 18.065], [5.547, 9.406, 22.948], [7.686, 2.454, 20.586], [6.816, 4.385, 20.957], [2.772, 4.154, 24.696], [9.324, 2.399, 24.34], [0.287, 5.9, 22.94], [8.6, 7.745, 20.82], [8.027, 7.654, 24.713], [6.657, 4.154, 23.239], [10.469, 4.15, 24.758], [7.127, 2.263, 18.709], [2.82, 2.401, 22.739], [5.655, 7.5, 20.952], [2.773, 7.655, 24.691], [8.628, 6.303, 13.794], [8.502, 9.827, 20.672], [1.404, 0.763, 21.039], [9.321, 5.899, 24.339], [5.642, 5.948, 15.56], [8.026, 4.152, 24.713], [8.076, 9.411, 22.758], [0.502, 2.544, 20.381], [10.473, 0.65, 24.76], [10.296, 9.153, 19.413], [6.662, 0.654, 23.243], [4.495, 3.756, 15.526], [5.546, 2.403, 22.949], [6.657, 7.654, 23.24], [0.74, 5.266, 15.745], [1.884, 9.546, 17.239], [9.027, 9.172, 14.468], [1.016, 1.463, 15.617], [1.981, 0.968, 14.613], [6.475, 9.288, 14.919], [8.829, 6.901, 11.345], [3.866, 8.638, 15.881], [4.108, 2.31, 16.087], [8.107, 0.241, 16.169], [1.621, 7.622, 15.572], [9.35, 1.224, 20.427], [7.91, 9.388, 15.479], [0.916, 6.545, 16.612], [1.058, 3.95, 18.784], [3.007, 2.514, 17.071], [1.879, 6.34, 17.747], [7.751, 9.356, 18.964], [2.396, 8.934, 15.993], [9.634, 8.277, 12.669], [1.532, 1.331, 13.205], [10.336, 5.114, 13.786], [6.931, 3.85, 16.045], [5.641, 4.605, 16.308], [2.108, 9.908, 14.738], [5.278, 4.724, 17.763], [7.796, 8.228, 16.559]]}, "structure_after_r2SCAN": {"cell_angstrom": [10.5, 10.5, 30.0], "elements": "O O O Si O Si O Si O O O Si Si O Si O Si O O Si O O O Si Si O O O Si Si O Si O Si O Si O Si O Si O O Si O Si O O O O Si O O O O O O O O O O Si O Si O Si O O O O O Si O Hf Hf O Hf O O O O O O Hf O Hf Hf O Hf O Hf O O O O O Hf Hf Hf O O Hf O Hf O O O O Hf Hf O O O Hf O O O Hf O O Hf O O O Hf O O O O O O Hf O Hf O O O Hf O O Hf O O Hf O O O O P O O O P O O O P P O O O O P In O In O P O O O", "tags": "11101001101000111110100100000011100101010110010010110101001111001000111022211212212212111122111211121212112121212212112221222121211121221212122111111111111111111111111111", "positions_angstrom": [[2.394, 5.834, 9.88], [4.082, 2.012, 11.786], [4.427, 0.353, 9.774], [3.048, 6.274, 8.47], [5.887, 6.088, 9.941], [3.704, 4.766, 6.004], [3.866, 1.414, 7.515], [4.411, 0.476, 11.389], [0.953, 9.009, 12.398], [5.513, 8.206, 5.39], [6.942, 5.1, 12.084], [8.765, 9.824, 6.322], [5.03, 0.634, 8.332], [2.208, 0.648, 5.566], [2.28, 8.914, 11.533], [5.814, 10.332, 11.881], [5.668, 7.37, 9.008], [8.175, 9.656, 11.426], [8.432, 1.477, 9.873], [8.962, 6.721, 6.514], [3.036, 7.473, 11.7], [8.94, 5.704, 7.793], [10.147, 10.12, 5.478], [2.448, 5.952, 11.513], [7.987, 1.631, 8.309], [7.657, 6.452, 5.543], [0.04, 3.918, 8.951], [5.44, 9.821, 7.44], [5.764, 9.775, 5.833], [8.961, 4.293, 8.59], [3.304, 10.046, 12.068], [6.653, 9.031, 11.417], [1.07, 1.397, 9.176], [3.611, 1.467, 5.914], [2.461, 5.691, 5.402], [7.732, 6.483, 12.392], [8.666, 0.412, 7.512], [0.178, 2.211, 12.555], [1.766, 6.825, 7.648], [0.997, 10.262, 9.124], [6.324, 6.992, 7.587], [7.933, 4.352, 9.829], [3.875, 3.412, 10.966], [6.371, 1.542, 8.382], [6.106, 6.777, 5.982], [9.752, 0.989, 12.067], [8.414, 3.063, 7.66], [5.112, 5.533, 5.578], [2.034, 9.359, 9.97], [1.471, 6.856, 6.039], [6.251, 8.612, 9.888], [10.068, 9.932, 9.821], [4.819, 0.511, 5.238], [3.44, 4.681, 11.901], [8.879, 8.308, 6.919], [5.383, 3.647, 10.389], [3.632, 4.993, 7.625], [3.628, 3.132, 5.592], [1.086, 5.862, 12.354], [0.665, 3.021, 11.269], [9.107, 0.315, 10.754], [6.658, 7.765, 12.443], [1.202, 9.896, 5.984], [1.726, 8.403, 5.505], [6.54, 4.757, 10.54], [1.096, 9.805, 7.589], [4.09, 7.516, 8.668], [7.354, 10.024, 5.506], [10.044, 3.182, 13.631], [2.738, 3.219, 9.799], [1.127, 2.93, 9.723], [10.402, 6.494, 5.772], [3.956, 9.626, 24.192], [9.213, 9.621, 24.204], [5.103, 0.873, 24.626], [5.616, 6.27, 19.444], [3.301, 9.636, 19.572], [0.176, 2.621, 22.807], [10.118, 7.331, 16.829], [5.428, 6.125, 22.807], [5.099, 4.375, 24.621], [5.408, 1.829, 16.306], [3.952, 6.122, 24.191], [7.959, 2.621, 22.621], [7.642, 2.345, 16.719], [1.294, 0.873, 23.089], [0.863, 1.608, 18.48], [8.912, 7.985, 18.491], [3.619, 6.499, 19.796], [8.613, 5.918, 20.63], [0.179, 9.622, 22.808], [7.954, 6.124, 22.62], [9.452, 3.066, 16.722], [1.392, 4.408, 21.035], [1.673, 7.788, 20.923], [1.289, 7.871, 23.085], [0.854, 3.026, 17.134], [1.444, 10.318, 19.28], [7.636, 6.379, 18.914], [2.663, 0.877, 24.564], [3.651, 8.337, 20.897], [10.356, 7.867, 24.619], [1.606, 5.967, 19.773], [5.098, 7.873, 24.622], [3.467, 1.764, 14.704], [6.852, 0.864, 21.003], [7.917, 0.873, 24.582], [5.733, 8.06, 16.203], [3.953, 2.622, 24.194], [10.208, 6.473, 19.454], [2.702, 6.119, 22.602], [9.28, 3.967, 20.485], [1.29, 4.371, 23.086], [2.708, 9.634, 22.604], [5.474, 7.653, 17.997], [5.434, 9.626, 22.812], [7.627, 2.667, 20.449], [6.718, 4.642, 20.779], [2.659, 4.374, 24.56], [9.211, 2.618, 24.203], [0.174, 6.12, 22.803], [8.629, 7.967, 20.709], [7.913, 7.873, 24.577], [6.544, 4.373, 23.103], [10.356, 4.37, 24.621], [7.203, 2.514, 18.53], [2.706, 2.62, 22.603], [5.655, 7.716, 20.861], [2.66, 7.875, 24.554], [8.662, 6.401, 13.764], [8.432, 10.034, 20.544], [1.325, 0.966, 20.918], [9.208, 6.119, 24.202], [5.628, 6.194, 15.473], [7.913, 4.372, 24.577], [7.963, 9.63, 22.621], [0.436, 2.752, 20.271], [10.36, 0.87, 24.624], [10.248, 9.388, 19.267], [6.548, 0.874, 23.106], [4.502, 3.987, 15.408], [5.433, 2.623, 22.813], [6.543, 7.874, 23.104], [0.831, 5.419, 15.679], [1.831, 9.73, 17.153], [9.029, 9.358, 14.368], [1.061, 1.642, 15.546], [2.026, 1.135, 14.554], [6.487, 9.517, 14.827], [8.828, 6.966, 11.314], [3.881, 8.845, 15.889], [4.143, 2.541, 15.982], [8.149, 0.474, 16.038], [1.656, 7.798, 15.486], [9.281, 1.442, 20.313], [7.918, 9.612, 15.38], [0.952, 6.721, 16.528], [1.04, 4.164, 18.676], [3.042, 2.73, 16.969], [1.909, 6.559, 17.67], [7.693, 9.527, 18.853], [2.408, 9.114, 15.938], [9.646, 8.315, 12.68], [1.565, 1.455, 13.137], [10.339, 5.166, 13.809], [6.948, 4.112, 15.894], [5.65, 4.839, 16.202], [2.168, 10.083, 14.67], [5.291, 4.911, 17.657], [7.826, 8.46, 16.467]]}, "run_times": ["melt and quench of 2 cells with the learned potential PET-MAD, 64 runs (170 atoms): 2,141 to 4,055 s each on 4 vCPUs (AMD EPYC, Intel Xeon).", "r²SCAN relaxation, 128 runs (170 atoms): 120 to 1,456 s each on 16 vCPUs (AMD EPYC, Intel Xeon).", "HSE06 single point, 4 runs (170 atoms): 403 to 1,291 s each on 16 vCPUs (AMD EPYC, Intel Xeon)."]}